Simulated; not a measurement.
{"formula": "Mg3Zn3Ga8", "space_group": "Immm", "property": "plasma frequency and Fermi velocity", "method": {"name": "r²SCAN", "program": "The DFT code and BoltzTraP2 26.3.1", "known_error": "In our tests on 28 metals, its plasma frequencies missed the measured ones by 13% in the median and were mostly too high, most of all in the magnets Fe and FeSn, at 1.7 and 2.6 times the measured."}, "notes": ["BoltzTraP2 interpolated the bands from 7216 irreducible k-points. The sums over the Fermi surface are at 300 K, without spin–orbit coupling. The plasma frequency is Drude's, unscreened. All electrons are taken to have one mean free path λ, which isn't calculated. Correlations that make electrons heavier are left out."], "values": {"plasma_frequency_eV": 6.34, "rms_fermi_velocity_1e5_m_per_s": 9.35, "resistivity_times_mean_free_path_1e-16_ohm_m2": 12.1, "lowest_plasma_frequency_eV": 5.8, "highest_plasma_frequency_eV": 6.9, "resistivity_times_mean_free_path_along_best_axis_1e-16_ohm_m2": 10.7, "resistivity_times_mean_free_path_along_worst_axis_1e-16_ohm_m2": 13.9}, "structure": {"cell": {"a": 4.098, "b": 9.907, "c": 12.054}, "sites": [["Mg", "2a", 0, 0, 0], ["Mg", "4i", 0, 0, 0.2982], ["Zn", "2d", 0.5, 0, 0.5], ["Zn", "4h", 0, 0.1736, 0.5], ["Ga", "8l", 0, 0.2926, 0.1448], ["Ga", "8l", 0, 0.3725, 0.3521]], "relaxed_in": "r²SCAN", "starting_structure": "a calculated one from the Alexandria database"}, "ground_state": {"method": "r²SCAN", "program": "dft", "energy_above_hull_meV_per_atom": 50, "magnetic_order": "none"}, "notes_on_the_results": {"notes": ["The plasma frequency is 6.90 eV along a, 6.28 along b and 5.80 along c, with a root mean square of 6.34. On their own k-mesh, these sums have 0.31 states per eV and atom at the Fermi level.", "The resistivity times λ is 10.7 × 10⁻¹⁶ Ω m² along a, 12.1 along b and 13.9 along c, with a harmonic mean of 12.1."]}, "run_times": {"this_property": ["r²SCAN single point with band energies, 15 runs (14 atoms, 192 k-points): from 8 s (bands at 60 k-points) to 92 s (bands at 1,804 k-points) on 16 vCPUs (AMD EPYC), summing to 10 min.", "BoltzTraP2, band interpolation and Boltzmann transport, 5 runs (14 atoms, 8 bands): from 9 s (60 irreducible k-points) to 52 s (2,576 irreducible k-points) on 4 vCPUs (AMD EPYC), summing to 1.8 min.", "BoltzTraP2, band interpolation and Boltzmann transport (14 atoms, 8 bands, 7,216 irreducible k-points): 2.7 min on 32 vCPUs (Intel Xeon).", "Together these used 4.3 vCPU-hours."]}}